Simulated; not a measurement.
{"material": "amorphous SiO₂/largely crystalline HfO₂ with an oxide layer of 50% Al and 50% Ra", "family": "dipole layers between amorphous silica and largely crystalline hafnia", "design": {"dopant": "Ra", "codopant": "Al", "share": 50}, "added_cations_1e14_per_cm2": {"Al": 3.63, "Ra": 3.63}, "method": "Learned potentials made this structure. NEP89 quenched the two films, and PET-MAD relaxed them, and then, with every mass set to 25 u, melted the middle of the stack at 5000 K, held it at 3200 K for 4.5 ps, cooled it to 1400 K in 9 ps and then to 100 K, and relaxed it. r²SCAN at 500 eV (PAW, Γ point, dipole correction) then relaxed it for up to 12 steps, towards 0.12 eV/Å. Atoms tagged 0 stayed where the potentials put them, and those tagged 2 moved as one body. The undoped stacks' and crystalline oxides' values were calculated beforehand in the DFT code, with the same PAW files. A threshold shift is the vacuum step of a blank, which is the same stack with a layer of HfO₂, less this stack's.", "check_against_measurements": "This method missed its check: for six elements, differences between mean shifts were 0.32 V off, where 0.25 was allowed and predicting no change gives 0.44. That supports a large change's direction, and not its size. The other quantities are unchecked. Measured with Al alone, in other stacks: +40 mV for each 10¹⁴/cm² (Suarez-Segovia et al., IEEE Electron Device Letters), and +0.12 V for 0.56 nm of its oxide (Zheng et al., IEEE Transactions on Electron Devices, 2022). No measured shift was compared for Ra.", "limits": "There is no silicon channel, gate metal or fixed charge, and the layer was put at the interface by hand. The potentials have no explicit long-range electrostatics. PET-MAD's energies favour large dipoles more than r²SCAN's do, so it probably exaggerates differences between layers. The slab's free faces can set its gap. The melt's height is fixed by an assumed volume for each oxide, which the added thickness mostly repeats.", "note": "This is one small glass. Its step scatters from glass to glass by 0.6 to 1.2 V, depending on the layer, so only the mean of many is a prediction. A state's shares are as the DFT code divides it among the atoms, and another division would give other shares.", "zero_of_the_shifts": "The blank only adds HfO₂ to HfO₂, which should shift nothing, yet its vacuum step lies 0.26 ± 0.05 V from that of the stack with no layer, for an unknown cause. So the zero of these shifts is unsure by about that much, and those from the blank were mostly more negative than the measured ones.", "threshold_shift_of_all_cells_V": {"mean": -0.494, "standard_error": 0.077, "cells": 127, "mean_from_the_stack_with_no_layer": -0.227}, "r2SCAN": {"vacuum_step_hafnia_less_silica_eV": -1.606, "slab_gap_eV": 4.265, "highest_filled_state_shares": {"O": 0.95, "Si": 0.0, "Hf": 0.04, "Ra": 0.01, "Al": 0.0}, "lowest_empty_state_shares": {"O": 0.41, "Si": 0.0, "Hf": 0.59, "Ra": 0.0, "Al": 0.0}, "threshold_shift_V": 0.461, "largest_force_left_eV_per_angstrom": 0.09, "dopants": {"Al": {"effective_coordination_number": 3.96, "oxygen_bond_angstrom": 1.767, "share_of_its_oxygens_on_Si": 0.53, "share_of_its_oxygens_on_Hf": 0.47}, "Ra": {"effective_coordination_number": 6.68, "oxygen_bond_angstrom": 2.817, "share_of_its_oxygens_on_Si": 0.29, "share_of_its_oxygens_on_Hf": 0.82}}, "Si_O_Si_bridges": 41, "oxygens_on_one_Si": 14, "O_O_bonds": 0}, "structure_from_the_learned_potentials": {"cell_angstrom": [10.5, 10.5, 29.0], "elements": "O O O O O O O O O Si O O Si Si O Si Si Si O O O O O O O Si O O O O O Si O O O O O O O O O O Si Si Si O Si O O O Si O O O Si Si O O Si Si Si O Si O Si Si O O Si O Si Si O Hf O O Hf Hf Hf O O Hf Hf O O O O Hf O O O O Hf Hf Hf Hf Hf O O O O Hf Hf O O O Hf O Hf O O O Hf Hf O O Hf O O Hf O Hf O O O Hf Hf O O O O O O Hf O O O O O O O O O O O O Ra Al Ra Ra O O O Ra O Al O Al O O O Al", "tags": "011011101101010001010010001001110010000111001101111111010001000001001111211122121221111211221111112221122222122211212222221212211111221222121111111111111111111111", "positions_angstrom": [[2.528, 2.356, 7.811], [5.631, 7.769, 12.374], [9.509, 0.27, 10.731], [9.384, 2.866, 5.538], [4.867, 4.036, 12.467], [3.636, 4.495, 14.842], [0.474, 2.522, 12.497], [5.701, 1.542, 8.196], [4.986, 2.056, 10.685], [1.944, 7.965, 10.013], [9.777, 0.232, 5.808], [1.559, 6.602, 10.747], [1.121, 2.605, 8.585], [1.735, 2.708, 11.481], [4.651, 5.591, 5.269], [5.046, 5.304, 8.423], [5.757, 1.38, 6.584], [9.956, 9.467, 9.802], [10.267, 6.33, 7.624], [7.477, 2.027, 10.098], [6.161, 8.542, 7.926], [0.676, 4.146, 8.429], [5.448, 1.825, 13.313], [8.3, 8.687, 6.257], [2.06, 7.514, 8.409], [2.782, 2.344, 6.193], [2.972, 1.973, 12.314], [6.246, 7.569, 5.483], [6.214, 5.723, 7.391], [7.13, 7.201, 9.863], [1.057, 9.326, 9.96], [8.514, 6.73, 10.584], [2.756, 3.814, 5.505], [6.211, 10.37, 6.109], [7.41, 9.895, 9.782], [10.495, 1.789, 7.744], [9.468, 9.701, 8.263], [2.093, 6.323, 6.1], [4.251, 1.66, 5.971], [3.062, 8.437, 11.23], [1.252, 2.032, 10.082], [4.681, 10.048, 12.556], [6.706, 8.83, 6.429], [8.045, 3.649, 6.125], [4.616, 8.724, 11.578], [8.152, 6.393, 12.114], [3.29, 5.213, 6.087], [10.023, 5.312, 19.973], [3.457, 6.099, 12.741], [4.369, 6.004, 9.766], [4.493, 2.499, 12.144], [5.821, 3.993, 9.1], [5.122, 9.048, 10.111], [7.73, 5.036, 15.801], [1.117, 7.121, 7.138], [7.917, 0.594, 10.705], [1.428, 1.684, 5.544], [7.371, 4.934, 5.297], [9.78, 4.975, 8.39], [4.43, 5.128, 13.589], [6.162, 5.963, 5.786], [6.855, 2.518, 6.148], [9.676, 9.382, 6.692], [8.59, 4.231, 7.565], [10.389, 1.69, 6.112], [6.5, 8.618, 9.451], [3.717, 4.89, 7.617], [0.492, 8.458, 6.447], [5.987, 0.311, 13.119], [9.164, 5.446, 9.824], [6.001, 2.463, 9.478], [8.997, 4.967, 16.781], [3.518, 9.081, 23.731], [5.448, 4.666, 19.109], [6.474, 2.864, 19.45], [1.838, 8.104, 18.548], [1.769, 2.68, 23.301], [1.77, 7.929, 23.299], [8.659, 3.036, 19.705], [7.021, 6.64, 23.668], [3.839, 5.404, 19.96], [3.518, 5.265, 22.201], [5.27, 7.928, 23.3], [3.625, 2.567, 19.316], [9.324, 10.316, 17.004], [8.991, 6.38, 17.555], [7.288, 5.092, 20.115], [0.023, 0.015, 22.2], [3.304, 9.801, 15.886], [4.909, 4.305, 17.237], [0.017, 3.831, 23.725], [5.268, 9.395, 21.911], [0.21, 2.552, 16.884], [7.793, 10.052, 18.453], [9.036, 8.946, 15.524], [0.428, 9.352, 18.239], [5.267, 9.677, 16.138], [6.322, 6.432, 18.28], [0.02, 6.641, 23.667], [3.521, 1.391, 23.673], [1.77, 4.144, 21.909], [10.358, 1.325, 13.921], [6.57, 6.731, 16.243], [8.772, 9.399, 21.907], [1.772, 1.418, 21.719], [8.773, 6.67, 21.713], [8.769, 2.678, 23.294], [0.02, 9.082, 23.725], [5.176, 1.31, 19.589], [7.017, 3.829, 23.72], [5.266, 1.416, 21.713], [7.021, 1.389, 23.664], [8.57, 6.579, 19.533], [1.863, 1.485, 19.612], [5.269, 6.667, 21.716], [7.164, 8.736, 16.871], [5.268, 2.679, 23.294], [8.769, 4.148, 21.906], [8.775, 1.419, 21.711], [0.019, 5.264, 22.199], [1.772, 6.666, 21.716], [7.02, 0.013, 22.198], [0.429, 10.499, 19.95], [3.52, 3.832, 23.727], [0.177, 8.216, 16.252], [7.018, 5.264, 22.199], [3.52, 0.014, 22.205], [1.599, 0.636, 17.706], [9.344, 2.243, 15.298], [1.266, 1.379, 15.267], [9.059, 8.556, 19.113], [3.513, 0.112, 20.064], [1.772, 9.393, 21.907], [8.771, 7.931, 23.296], [6.694, 10.344, 20.116], [3.519, 6.639, 23.671], [0.02, 1.39, 23.671], [5.267, 4.146, 21.905], [4.86, 7.726, 16.046], [7.02, 9.08, 23.724], [8.664, 3.718, 17.8], [0.293, 2.739, 19.046], [8.484, 1.356, 18.807], [5.757, 0.252, 17.801], [2.379, 4.097, 11.089], [7.687, 7.592, 14.66], [2.19, 7.784, 14.443], [3.056, 5.673, 10.978], [1.618, 5.494, 18.474], [6.761, 2.575, 15.785], [6.391, 10.333, 14.625], [4.117, 1.813, 16.084], [2.064, 3.232, 16.952], [4.306, 8.092, 19.484], [5.814, 5.819, 14.186], [6.899, 6.902, 13.183], [10.473, 4.54, 16.307], [2.648, 0.88, 16.239], [9.786, 9.931, 13.998], [9.445, 8.061, 10.446], [7.336, 0.39, 12.23], [3.654, 3.51, 16.274]]}, "structure_after_r2SCAN": {"cell_angstrom": [10.5, 10.5, 29.0], "elements": "O O O O O O O O O Si O O Si Si O Si Si Si O O O O O O O Si O O O O O Si O O O O O O O O O O Si Si Si O Si O O O Si O O O Si Si O O Si Si Si O Si O Si Si O O Si O Si Si O Hf O O Hf Hf Hf O O Hf Hf O O O O Hf O O O O Hf Hf Hf Hf Hf O O O O Hf Hf O O O Hf O Hf O O O Hf Hf O O Hf O O Hf O Hf O O O Hf Hf O O O O O O Hf O O O O O O O O O O O O Ra Al Ra Ra O O O Ra O Al O Al O O O Al", "tags": "011011101101010001010010001001110010000111001101111111010001000001001111211122121221111211221111112221122222122211212222221212211111221222121111111111111111111111", "positions_angstrom": [[2.528, 2.356, 7.811], [5.583, 7.759, 12.284], [9.479, 0.265, 10.734], [9.384, 2.866, 5.538], [4.749, 4.07, 12.302], [3.438, 4.285, 14.624], [0.393, 2.505, 12.418], [5.701, 1.542, 8.196], [4.986, 2.028, 10.656], [1.926, 7.978, 9.99], [9.777, 0.232, 5.808], [1.517, 6.628, 10.732], [1.121, 2.605, 8.585], [1.673, 2.694, 11.451], [4.651, 5.591, 5.269], [5.046, 5.304, 8.423], [5.757, 1.38, 6.584], [9.912, 9.451, 9.81], [10.267, 6.33, 7.624], [7.488, 2.035, 10.052], [6.161, 8.542, 7.926], [0.676, 4.146, 8.429], [5.408, 1.855, 13.278], [8.3, 8.687, 6.257], [2.06, 7.514, 8.409], [2.782, 2.344, 6.193], [2.93, 1.975, 12.249], [6.246, 7.569, 5.483], [6.214, 5.723, 7.391], [7.111, 7.178, 9.826], [1.011, 9.317, 9.964], [8.479, 6.701, 10.569], [2.756, 3.814, 5.505], [6.211, 10.37, 6.109], [7.363, 9.868, 9.837], [10.495, 1.789, 7.744], [9.468, 9.701, 8.263], [2.093, 6.323, 6.1], [4.251, 1.66, 5.971], [3.003, 8.487, 11.208], [1.243, 1.977, 10.052], [4.699, 10.1, 12.395], [6.706, 8.83, 6.429], [8.045, 3.649, 6.125], [4.576, 8.728, 11.519], [8.084, 6.302, 12.066], [3.29, 5.213, 6.087], [9.732, 5.02, 19.703], [3.317, 6.104, 12.669], [4.338, 5.998, 9.754], [4.453, 2.5, 12.098], [5.824, 4.002, 9.101], [5.04, 8.982, 10.025], [7.446, 4.822, 15.604], [1.117, 7.121, 7.138], [7.889, 0.609, 10.688], [1.428, 1.684, 5.544], [7.371, 4.934, 5.297], [9.78, 4.975, 8.39], [4.247, 5.08, 13.497], [6.162, 5.963, 5.786], [6.855, 2.518, 6.148], [9.676, 9.382, 6.692], [8.59, 4.231, 7.565], [10.389, 1.69, 6.112], [6.466, 8.595, 9.451], [3.717, 4.89, 7.617], [0.492, 8.458, 6.447], [5.955, 0.345, 13.068], [9.166, 5.44, 9.815], [5.998, 2.469, 9.47], [8.784, 4.755, 16.482], [3.264, 8.817, 23.446], [5.181, 4.429, 18.896], [6.154, 2.616, 19.065], [1.539, 7.842, 18.338], [1.515, 2.416, 23.016], [1.515, 7.665, 23.014], [8.436, 2.847, 19.431], [6.766, 6.376, 23.382], [3.568, 5.146, 19.737], [3.264, 5.001, 21.915], [5.015, 7.664, 23.014], [3.353, 2.311, 19.079], [9.072, 10.223, 16.792], [8.804, 6.152, 17.287], [7.076, 4.743, 19.853], [-0.232, -0.248, 21.915], [3.056, 9.61, 15.347], [4.587, 4.14, 17.048], [-0.238, 3.567, 23.439], [5.013, 9.132, 21.626], [-0.065, 2.349, 16.587], [7.562, 9.818, 18.229], [8.79, 8.889, 15.294], [0.19, 9.097, 17.957], [4.956, 9.463, 15.874], [6.207, 6.229, 18.154], [-0.234, 6.378, 23.382], [3.266, 1.127, 23.388], [1.515, 3.881, 21.624], [10.056, 1.195, 13.63], [6.41, 6.582, 16.113], [8.517, 9.136, 21.622], [1.517, 1.154, 21.434], [8.518, 6.406, 21.428], [8.515, 2.414, 23.009], [-0.234, 8.819, 23.44], [4.889, 1.044, 19.316], [6.762, 3.565, 23.435], [5.011, 1.153, 21.428], [6.766, 1.126, 23.379], [8.289, 6.322, 19.236], [1.605, 1.22, 19.304], [5.015, 6.404, 21.43], [6.991, 8.572, 16.641], [5.013, 2.415, 23.009], [8.514, 3.884, 21.621], [8.52, 1.156, 21.426], [-0.236, 5.0, 21.914], [1.517, 6.403, 21.431], [6.765, -0.251, 21.913], [0.166, 10.256, 19.681], [3.265, 3.568, 23.442], [-0.1, 8.116, 15.994], [6.764, 5.001, 21.914], [3.265, -0.25, 21.92], [1.424, 0.322, 17.415], [9.024, 2.037, 15.005], [0.954, 1.178, 14.997], [8.801, 8.313, 18.862], [3.247, -0.151, 19.802], [1.518, 9.129, 21.622], [8.516, 7.668, 23.01], [6.431, 10.088, 19.854], [3.264, 6.376, 23.386], [-0.235, 1.126, 23.386], [5.012, 3.882, 21.62], [4.659, 7.539, 16.08], [6.765, 8.817, 23.439], [8.503, 3.494, 17.513], [0.027, 2.464, 18.769], [8.148, 1.166, 18.577], [5.404, -0.044, 17.566], [2.244, 4.104, 11.021], [7.556, 7.42, 14.52], [1.525, 7.82, 13.729], [3.004, 5.639, 10.933], [1.38, 5.23, 18.261], [6.524, 2.314, 15.93], [6.297, 10.221, 14.524], [3.834, 1.598, 15.856], [1.788, 3.011, 16.714], [4.025, 7.858, 19.189], [5.606, 5.786, 14.087], [6.761, 6.762, 13.083], [10.226, 4.312, 15.945], [2.377, 0.63, 15.888], [9.671, 9.738, 13.728], [9.406, 8.052, 10.48], [7.353, 0.476, 12.234], [3.379, 3.29, 16.05]]}, "run_times": ["melt and quench of 2 cells with the learned potential PET-MAD, 64 runs (162 atoms): 1,942 to 4,843 s each on 4 vCPUs (AMD EPYC, Intel Xeon).", "r²SCAN relaxation, 128 runs (162 atoms): 213 to 3,487 s each on 16 vCPUs (AMD EPYC, Intel Xeon).", "HSE06 single point, 4 runs (162 atoms): 489 to 642 s each on 16 vCPUs (AMD EPYC)."]}